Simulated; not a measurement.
{"material": "amorphous BaO on GaP", "family": "amorphous insulators on silicon, germanium and other cubic channels", "design": {"channel": "GaP", "host": "Ba", "guest": null, "share": 0.5, "nitrogen": 0}, "what": "one periodic stack of amorphous BaO and GaP(001), with two interfaces", "formula": "Ba51Ga48O63P40", "method": "A stack is periodic, with two abrupt interfaces on GaP(001), and has no native oxide, interlayer, hydrogen or fixed charge. Both of the channel's faces end in Ga. The insulator has just enough extra anions to take the electrons of the faces' cut bonds. The insulator was melted and quenched between the faces by the learned potential PET-MAD, with every mass set to 25 u, under restraints that keep the channel whole, its back bonds free of anions, the anions apart and the film unpolarised. Then r²SCAN relaxed it for up to about eight steps at one k-point, with the channel's inner planes held, and lined up the two sides by the potentials at their atoms. The insulator's edges are medians over 6 cells of the glass alone, which PET-MAD quenched and r²SCAN relaxed. They are from PBE0 with 1/ε∞ of exact exchange, in one snapshot of PET-MAD's zero-point and 300 K vibrations. The channel's edges are HSE06's at r²SCAN's lattice, with the valence edge raised as spin–orbit coupling raises r²SCAN's. The code is our DFT code, but for the channel's lattice and spin–orbit shift and the glass's ε∞, which are VASP's.", "check_against_measurements": {"summary": "This method failed its check, against internal photoemission from one group on 12 channels and photoemission from seven groups on silicon. Between channels, a change in the insulator's conduction edge over the channel's valence edge was 0.68 eV off (root mean square), where 0.5 was allowed and predicting no change gives 0.70. A change of insulator was 0.69 eV off for electrons, against 0.64, and 0.87 for holes, against 0.92. Without silica, both were about twice as far off as predicting no change. Against internal photoemission, the conduction edges of insulators other than silica lay 0.5 eV too low on silicon, on average, and 0.5 eV too high on germanium. Barriers for holes were 0.7 eV too high on average, and Al₂O₃'s and HfO₂'s on silicon 0.9 to 2.3 eV too high. Nine of the alloy channels weren't compared, SiGe among them. The channel's gap, which the barrier for electrons subtracts, is unchecked, as are the density, the permittivity and the bonds.", "properties": {}}, "caveats": ["The potential feels no long-range field, and it sets where the ions near the interface end up, and so the interface's dipole. Melting eight pairs again in r²SCAN moved their mean barriers by up to 0.7 eV, and the standard errors leave that out.", "A stack has a gap if r²SCAN gives it over 0.3 eV at its one k-point. The others are averaged in, and the mean is unsound if they are the majority.", "By our own rule, a cell is partly crystallised if its cations' strongest Bragg peak is over half a perfect crystal's. Glassy ones have 0.15 to 0.4 of it, and some lie between.", "The hybrid's gaps of these glasses can miss those of real films by about 2 eV either way. Silica's is 9.9 eV against a measured 8.9 (Afanas'ev and Stesmans, 2000)."], "this_stack": {"electron_barrier_ev": 0.338, "hole_barrier_ev": 1.121, "r2scan_gap_at_one_k_point_ev": 2.049}, "mean_of_all_stacks": {"electron_barrier_ev": 0.164, "hole_barrier_ev": 1.295, "percent_with_a_gap": 100.0}, "partly_crystallised": false, "strongest_bragg_peak_of_the_cations": 0.353, "mean_atom_of_the_channel_faces": {"bonds_to_insulator_anions": 1.812, "bonds_to_insulator_cations": 0.0, "bonds_along_the_face": 0.0, "share_with_under_four_bonds": 0.188}, "largest_force_left_ev_angstrom": 0.126, "quench_ps": 13.8, "structure_from_learned_potential": {"lattice_angstrom": [[10.9, 0.0, 0.0], [0.0, 10.9, 0.0], [0.0, 0.0, 39.351]], "sites_fractional": [["Ga", 0.9726, 0.9656, 0.3501], ["Ga", 0.2441, 0.2491, 0.3431], ["Ga", 0.0338, 0.536, 0.3507], ["Ga", 0.2525, 0.7508, 0.3419], ["Ga", 0.4716, 0.9624, 0.3519], ["Ga", 0.7523, 0.2444, 0.3437], ["Ga", 0.531, 0.5364, 0.3506], ["Ga", 0.7509, 0.7499, 0.3411], ["P", 0.1245, 0.3841, 0.3126], ["P", 0.3762, 0.1174, 0.3149], ["P", 0.1185, 0.8771, 0.3118], ["P", 0.3846, 0.623, 0.3116], ["P", 0.6253, 0.3799, 0.3149], ["P", 0.8787, 0.1171, 0.3128], ["P", 0.6171, 0.879, 0.3119], ["P", 0.8846, 0.6212, 0.312], ["Ga", 0.0009, 0.2511, 0.2774], ["Ga", 0.2475, 0.0004, 0.2775], ["Ga", 0.0004, 0.75, 0.2766], ["Ga", 0.2546, 0.5015, 0.277], ["Ga", 0.4997, 0.2496, 0.2784], ["Ga", 0.7469, 0.0001, 0.277], ["Ga", 0.5006, 0.751, 0.2764], ["Ga", 0.7537, 0.4994, 0.2777], ["P", 0.125, 0.125, 0.2424], ["P", 0.375, 0.375, 0.2424], ["P", 0.125, 0.625, 0.2424], ["P", 0.375, 0.875, 0.2424], ["P", 0.625, 0.125, 0.2424], ["P", 0.875, 0.375, 0.2424], ["P", 0.625, 0.625, 0.2424], ["P", 0.875, 0.875, 0.2424], ["Ga", 0.0, 0.0, 0.2077], ["Ga", 0.25, 0.25, 0.2077], ["Ga", 0.0, 0.5, 0.2077], ["Ga", 0.25, 0.75, 0.2077], ["Ga", 0.5, 0.0, 0.2077], ["Ga", 0.75, 0.25, 0.2077], ["Ga", 0.5, 0.5, 0.2077], ["Ga", 0.75, 0.75, 0.2077], ["P", 0.125, 0.375, 0.1731], ["P", 0.375, 0.125, 0.1731], ["P", 0.125, 0.875, 0.1731], ["P", 0.375, 0.625, 0.1731], ["P", 0.625, 0.375, 0.1731], ["P", 0.875, 0.125, 0.1731], ["P", 0.625, 0.875, 0.1731], ["P", 0.875, 0.625, 0.1731], ["Ga", 0.0, 0.25, 0.1385], ["Ga", 0.25, 0.0, 0.1385], ["Ga", 0.0, 0.75, 0.1385], ["Ga", 0.25, 0.5, 0.1385], ["Ga", 0.5, 0.25, 0.1385], ["Ga", 0.75, 0.0, 0.1385], ["Ga", 0.5, 0.75, 0.1385], ["Ga", 0.75, 0.5, 0.1385], ["P", 0.125, 0.125, 0.1039], ["P", 0.375, 0.375, 0.1039], ["P", 0.125, 0.625, 0.1039], ["P", 0.375, 0.875, 0.1039], ["P", 0.625, 0.125, 0.1039], ["P", 0.875, 0.375, 0.1039], ["P", 0.625, 0.625, 0.1039], ["P", 0.875, 0.875, 0.1039], ["Ga", 0.0039, 0.9981, 0.0681], ["Ga", 0.2482, 0.2492, 0.0687], ["Ga", 0.9993, 0.5049, 0.0664], ["Ga", 0.2427, 0.7475, 0.0668], ["Ga", 0.498, 0.0003, 0.071], ["Ga", 0.7501, 0.2544, 0.0699], ["Ga", 0.4981, 0.4998, 0.0699], ["Ga", 0.7521, 0.7499, 0.0696], ["P", 0.1357, 0.3773, 0.03], ["P", 0.3701, 0.1145, 0.0354], ["P", 0.1194, 0.8753, 0.0287], ["P", 0.3688, 0.6114, 0.0334], ["P", 0.6252, 0.3778, 0.0356], ["P", 0.8725, 0.1276, 0.0344], ["P", 0.6235, 0.878, 0.0381], ["P", 0.8702, 0.6361, 0.0304], ["Ga", 0.0046, 0.244, 0.0019], ["Ga", 0.2839, 0.9706, 0.9965], ["Ga", 0.9511, 0.7981, 0.992], ["Ga", 0.3026, 0.4618, 0.9912], ["Ga", 0.5092, 0.233, 0.0062], ["Ga", 0.728, 0.0136, 0.0027], ["Ga", 0.5002, 0.7471, 0.0064], ["Ga", 0.7127, 0.5295, 0.0001], ["O", 0.8853, 0.3177, 0.5556], ["O", 0.9821, 0.6303, 0.8077], ["O", 0.5299, 0.0153, 0.3924], ["O", 0.5526, 0.343, 0.5355], ["O", 0.2269, 0.9232, 0.4656], ["Ba", 0.4806, 0.7263, 0.4193], ["O", 0.275, 0.5062, 0.6412], ["Ba", 0.2935, 0.3853, 0.5038], ["O", 0.5615, 0.8009, 0.8958], ["O", 0.7072, 0.1291, 0.9054], ["O", 0.3713, 0.8185, 0.619], ["O", 0.2308, 0.2547, 0.3877], ["O", 0.5741, 0.3936, 0.8667], ["Ba", 0.2319, 0.7539, 0.9393], ["O", 0.1755, 0.1663, 0.6377], ["O", 0.3802, 0.1397, 0.8849], ["Ba", 0.7985, 0.8177, 0.6659], ["Ba", 0.0915, 0.3167, 0.5844], ["Ba", 0.5106, 0.9915, 0.9274], ["O", 0.8816, 0.064, 0.4701], ["O", 0.2367, 0.5111, 0.9513], ["O", 0.4634, 0.2144, 0.7932], ["O", 0.2429, 0.0156, 0.9535], ["Ba", 0.722, 0.1843, 0.5988], ["O", 0.5474, 0.3035, 0.631], ["Ba", 0.8056, 0.8413, 0.4948], ["O", 0.0204, 0.9923, 0.866], ["Ba", 0.9866, 0.492, 0.9404], ["Ba", 0.0116, 0.4019, 0.7718], ["Ba", 0.3259, 0.0749, 0.4229], ["Ba", 0.5618, 0.7903, 0.5759], ["O", 0.4328, 0.2137, 0.4638], ["O", 0.1169, 0.9045, 0.5565], ["O", 0.4253, 0.6543, 0.5443], ["O", 0.9564, 0.7009, 0.6215], ["O", 0.9881, 0.466, 0.39], ["Ba", 0.4558, 0.4491, 0.587], ["Ba", 0.8159, 0.5923, 0.4212], ["Ba", 0.0857, 0.8226, 0.422], ["O", 0.2346, 0.758, 0.872], ["O", 0.8008, 0.2323, 0.8104], ["Ba", 0.9139, 0.0578, 0.9221], ["O", 0.5115, 0.3815, 0.7142], ["Ba", 0.8541, 0.6914, 0.7536], ["Ba", 0.6145, 0.1535, 0.8481], ["O", 0.8283, 0.9117, 0.9753], ["O", 0.8433, 0.0178, 0.6298], ["O", 0.1799, 0.9423, 0.7761], ["Ba", 0.9965, 0.7398, 0.8642], ["Ba", 0.9779, 0.0846, 0.8091], ["Ba", 0.6485, 0.2634, 0.7585], ["O", 0.3494, 0.8536, 0.3689], ["Ba", 0.7688, 0.2285, 0.5075], ["Ba", 0.1862, 0.6746, 0.5953], ["Ba", 0.1051, 0.0611, 0.5049], ["Ba", 0.7526, 0.9889, 0.4137], ["O", 0.6027, 0.6455, 0.9819], ["Ba", 0.8234, 0.5369, 0.5906], ["Ba", 0.4703, 0.1323, 0.5223], ["O", 0.7453, 0.4237, 0.4631], ["O", 0.9986, 0.7386, 0.9506], ["Ba", 0.7343, 0.7082, 0.9298], ["O", 0.9147, 0.8958, 0.7156], ["O", 0.3596, 0.5907, 0.4634], ["O", 0.6774, 0.775, 0.4471], ["O", 0.8954, 0.362, 0.6473], ["O", 0.7573, 0.2273, 0.3883], ["O", 0.6514, 0.6735, 0.7022], ["O", 0.4006, 0.8514, 0.9811], ["O", 0.4115, 0.3321, 0.9767], ["Ba", 0.5305, 0.5657, 0.7516], ["O", 0.9712, 0.6974, 0.4646], ["Ba", 0.3569, 0.3011, 0.6683], ["Ba", 0.7775, 0.4584, 0.8368], ["O", 0.4643, 0.4923, 0.3908], ["Ba", 0.985, 0.2436, 0.4182], ["Ba", 0.4419, 0.6396, 0.8672], ["O", 0.1043, 0.3036, 0.72], ["Ba", 0.9052, 0.8837, 0.581], ["O", 0.1513, 0.6499, 0.3684], ["Ba", 0.5898, 0.5555, 0.5035], ["Ba", 0.1964, 0.6982, 0.7911], ["Ba", 0.9673, 0.4979, 0.5017], ["Ba", 0.6223, 0.3286, 0.9291], ["O", 0.7706, 0.4708, 0.9601], ["O", 0.0144, 0.2435, 0.9567], ["O", 0.6105, 0.6023, 0.6186], ["Ba", 0.3569, 0.3477, 0.8337], ["O", 0.7354, 0.4838, 0.7694], ["Ba", 0.1229, 0.8616, 0.7157], ["O", 0.0704, 0.6422, 0.73], ["Ba", 0.2483, 0.9856, 0.8523], ["Ba", 0.2487, 0.7259, 0.5064], ["Ba", 0.2323, 0.4747, 0.4156], ["Ba", 0.2513, 0.2302, 0.9333], ["Ba", 0.2678, 0.1616, 0.758], ["O", 0.6705, 0.0247, 0.5483], ["O", 0.649, 0.6487, 0.3671], ["Ba", 0.9811, 0.1583, 0.6703], ["O", 0.7542, 0.679, 0.5423], ["O", 0.251, 0.1904, 0.5465], ["Ba", 0.0719, 0.4928, 0.6775], ["O", 0.1411, 0.5138, 0.5475], ["O", 0.1477, 0.2489, 0.8044], ["O", 0.3804, 0.5727, 0.8067], ["O", 0.8572, 0.8477, 0.3669], ["O", 0.8699, 0.5734, 0.8896], ["Ba", 0.2653, 0.0194, 0.5972], ["Ba", 0.5782, 0.3232, 0.4245], ["Ba", 0.6815, 0.4442, 0.6697], ["O", 0.1075, 0.3541, 0.467], ["O", 0.6159, 0.1248, 0.9821], ["O", 0.0188, 0.024, 0.391], ["Ba", 0.4483, 0.6737, 0.6612]]}, "structure_after_r2scan": {"lattice_angstrom": [[10.9, 0.0, 0.0], [0.0, 10.9, 0.0], [0.0, 0.0, 39.351]], "sites_fractional": [["Ga", 0.9685, 0.9636, 0.3503], ["Ga", 0.2428, 0.2457, 0.3439], ["Ga", 0.031, 0.5301, 0.3501], ["Ga", 0.2496, 0.7461, 0.3415], ["Ga", 0.4685, 0.9561, 0.3526], ["Ga", 0.7515, 0.2435, 0.3446], ["Ga", 0.5295, 0.5344, 0.3509], ["Ga", 0.7478, 0.7486, 0.3412], ["P", 0.1253, 0.3811, 0.3123], ["P", 0.3755, 0.1148, 0.3155], ["P", 0.1166, 0.8758, 0.312], ["P", 0.3839, 0.6211, 0.3113], ["P", 0.6253, 0.3789, 0.315], ["P", 0.877, 0.1163, 0.3129], ["P", 0.6146, 0.8771, 0.3117], ["P", 0.8829, 0.6208, 0.3119], ["Ga", 0.9999, 0.2497, 0.2777], ["Ga", 0.2465, 0.9992, 0.2779], ["Ga", 0.9993, 0.7492, 0.2767], ["Ga", 0.2539, 0.5001, 0.2769], ["Ga", 0.4988, 0.2481, 0.279], ["Ga", 0.7454, 0.9989, 0.2773], ["Ga", 0.4994, 0.7497, 0.2762], ["Ga", 0.7528, 0.4986, 0.2778], ["P", 0.125, 0.125, 0.2424], ["P", 0.375, 0.375, 0.2424], ["P", 0.125, 0.625, 0.2424], ["P", 0.375, 0.875, 0.2424], ["P", 0.625, 0.125, 0.2424], ["P", 0.875, 0.375, 0.2424], ["P", 0.625, 0.625, 0.2424], ["P", 0.875, 0.875, 0.2424], ["Ga", 0.0, 0.0, 0.2077], ["Ga", 0.25, 0.25, 0.2077], ["Ga", 0.0, 0.5, 0.2077], ["Ga", 0.25, 0.75, 0.2077], ["Ga", 0.5, 0.0, 0.2077], ["Ga", 0.75, 0.25, 0.2077], ["Ga", 0.5, 0.5, 0.2077], ["Ga", 0.75, 0.75, 0.2077], ["P", 0.125, 0.375, 0.1731], ["P", 0.375, 0.125, 0.1731], ["P", 0.125, 0.875, 0.1731], ["P", 0.375, 0.625, 0.1731], ["P", 0.625, 0.375, 0.1731], ["P", 0.875, 0.125, 0.1731], ["P", 0.625, 0.875, 0.1731], ["P", 0.875, 0.625, 0.1731], ["Ga", 0.0, 0.25, 0.1385], ["Ga", 0.25, 0.0, 0.1385], ["Ga", 0.0, 0.75, 0.1385], ["Ga", 0.25, 0.5, 0.1385], ["Ga", 0.5, 0.25, 0.1385], ["Ga", 0.75, 0.0, 0.1385], ["Ga", 0.5, 0.75, 0.1385], ["Ga", 0.75, 0.5, 0.1385], ["P", 0.125, 0.125, 0.1039], ["P", 0.375, 0.375, 0.1039], ["P", 0.125, 0.625, 0.1039], ["P", 0.375, 0.875, 0.1039], ["P", 0.625, 0.125, 0.1039], ["P", 0.875, 0.375, 0.1039], ["P", 0.625, 0.625, 0.1039], ["P", 0.875, 0.875, 0.1039], ["Ga", 0.0043, 0.9979, 0.0679], ["Ga", 0.2483, 0.2486, 0.0686], ["Ga", 0.0002, 0.5042, 0.0663], ["Ga", 0.2433, 0.7468, 0.0665], ["Ga", 0.499, 0.9993, 0.0709], ["Ga", 0.751, 0.2538, 0.0697], ["Ga", 0.4988, 0.499, 0.0697], ["Ga", 0.7522, 0.7498, 0.0696], ["P", 0.1359, 0.3765, 0.03], ["P", 0.3716, 0.1142, 0.0355], ["P", 0.1206, 0.875, 0.0287], ["P", 0.37, 0.6109, 0.0333], ["P", 0.6265, 0.3777, 0.0354], ["P", 0.8732, 0.1271, 0.0343], ["P", 0.6244, 0.8775, 0.0378], ["P", 0.8708, 0.6356, 0.0308], ["Ga", 0.0059, 0.2424, 0.0011], ["Ga", 0.2863, 0.9702, 0.9965], ["Ga", 0.9518, 0.7954, 0.9924], ["Ga", 0.3025, 0.4608, 0.9911], ["Ga", 0.5105, 0.2326, 0.0058], ["Ga", 0.7297, 0.0131, 0.0021], ["Ga", 0.5022, 0.7459, 0.0058], ["Ga", 0.715, 0.5294, 0.9996], ["O", 0.9, 0.3529, 0.5538], ["O", 0.9949, 0.6271, 0.805], ["O", 0.5333, 0.9969, 0.3932], ["O", 0.5591, 0.3721, 0.5352], ["O", 0.2353, 0.947, 0.4659], ["Ba", 0.488, 0.7327, 0.4191], ["O", 0.2827, 0.5358, 0.6404], ["Ba", 0.317, 0.4073, 0.5019], ["O", 0.5728, 0.8026, 0.8945], ["O", 0.7105, 0.1296, 0.9054], ["O", 0.3694, 0.8475, 0.6172], ["O", 0.2292, 0.2514, 0.3883], ["O", 0.5746, 0.3947, 0.8668], ["Ba", 0.2314, 0.7546, 0.9395], ["O", 0.1765, 0.2016, 0.6377], ["O", 0.3874, 0.1396, 0.8845], ["Ba", 0.7976, 0.8445, 0.6681], ["Ba", 0.1071, 0.3508, 0.5838], ["Ba", 0.5146, 0.9904, 0.9264], ["O", 0.8868, 0.0841, 0.4705], ["O", 0.2362, 0.5101, 0.9513], ["O", 0.4712, 0.219, 0.7931], ["O", 0.2439, 0.0159, 0.9538], ["Ba", 0.7317, 0.219, 0.6005], ["O", 0.5533, 0.338, 0.6289], ["Ba", 0.8384, 0.8531, 0.494], ["O", 0.02, 0.9831, 0.8641], ["Ba", 0.9909, 0.4883, 0.9395], ["Ba", 0.0029, 0.3967, 0.7764], ["Ba", 0.3474, 0.0925, 0.4261], ["Ba", 0.5693, 0.8253, 0.5756], ["O", 0.4574, 0.2301, 0.466], ["O", 0.1108, 0.9284, 0.5562], ["O", 0.4466, 0.6841, 0.5413], ["O", 0.957, 0.734, 0.6227], ["O", 0.9841, 0.4591, 0.3891], ["Ba", 0.4591, 0.4885, 0.5852], ["Ba", 0.8309, 0.6085, 0.4204], ["Ba", 0.1132, 0.8336, 0.421], ["O", 0.2439, 0.7636, 0.8735], ["O", 0.8089, 0.2383, 0.8088], ["Ba", 0.916, 0.0517, 0.9212], ["O", 0.5192, 0.3877, 0.7137], ["Ba", 0.8595, 0.6972, 0.7522], ["Ba", 0.6194, 0.1549, 0.8474], ["O", 0.8303, 0.9097, 0.9755], ["O", 0.8424, 0.0453, 0.6337], ["O", 0.1824, 0.9521, 0.7753], ["Ba", 0.0091, 0.7343, 0.862], ["Ba", 0.9807, 0.0765, 0.8062], ["Ba", 0.6554, 0.2663, 0.757], ["O", 0.346, 0.8469, 0.3689], ["Ba", 0.7743, 0.2497, 0.5085], ["Ba", 0.1808, 0.7072, 0.5957], ["Ba", 0.1127, 0.0932, 0.5041], ["Ba", 0.7565, 0.9915, 0.415], ["O", 0.6055, 0.645, 0.9814], ["Ba", 0.829, 0.5681, 0.5921], ["Ba", 0.4817, 0.1573, 0.5269], ["O", 0.7625, 0.4456, 0.4643], ["O", 0.9992, 0.7334, 0.9513], ["Ba", 0.7424, 0.7057, 0.9289], ["O", 0.9026, 0.912, 0.7224], ["O", 0.3473, 0.6079, 0.4607], ["O", 0.6861, 0.7772, 0.4508], ["O", 0.8996, 0.3959, 0.6475], ["O", 0.7541, 0.2248, 0.389], ["O", 0.6511, 0.6897, 0.7036], ["O", 0.4022, 0.8506, 0.9809], ["O", 0.4121, 0.3318, 0.9768], ["Ba", 0.5343, 0.5705, 0.7518], ["O", 0.9886, 0.7084, 0.462], ["Ba", 0.3662, 0.325, 0.6655], ["Ba", 0.7728, 0.4616, 0.8367], ["O", 0.4614, 0.4922, 0.3909], ["Ba", 0.9891, 0.2415, 0.4192], ["Ba", 0.4451, 0.6463, 0.8662], ["O", 0.1005, 0.3203, 0.7227], ["Ba", 0.8974, 0.9173, 0.5816], ["O", 0.1472, 0.6452, 0.3674], ["Ba", 0.6165, 0.5882, 0.5042], ["Ba", 0.201, 0.7027, 0.7854], ["Ba", 0.9896, 0.5041, 0.5003], ["Ba", 0.6245, 0.3285, 0.9289], ["O", 0.7749, 0.47, 0.96], ["O", 0.0174, 0.2396, 0.956], ["O", 0.614, 0.6393, 0.619], ["Ba", 0.3626, 0.3518, 0.8334], ["O", 0.7396, 0.4878, 0.7696], ["Ba", 0.1118, 0.8961, 0.7147], ["O", 0.0813, 0.6761, 0.7268], ["Ba", 0.2504, 0.9899, 0.8505], ["Ba", 0.2598, 0.7483, 0.5067], ["Ba", 0.2324, 0.4781, 0.4148], ["Ba", 0.2559, 0.2283, 0.933], ["Ba", 0.2724, 0.1744, 0.7578], ["O", 0.6821, 0.0599, 0.5529], ["O", 0.6475, 0.647, 0.3673], ["Ba", 0.9828, 0.1945, 0.6707], ["O", 0.7677, 0.7188, 0.5447], ["O", 0.2604, 0.2142, 0.5478], ["Ba", 0.083, 0.5131, 0.6792], ["O", 0.1626, 0.5433, 0.546], ["O", 0.153, 0.242, 0.8062], ["O", 0.3852, 0.5776, 0.8061], ["O", 0.852, 0.8471, 0.3669], ["O", 0.8761, 0.5721, 0.8883], ["Ba", 0.2561, 0.0449, 0.5966], ["Ba", 0.5963, 0.3439, 0.4266], ["Ba", 0.6834, 0.473, 0.6699], ["O", 0.1235, 0.3469, 0.4682], ["O", 0.6161, 0.1235, 0.9818], ["O", 0.014, 0.0216, 0.3913], ["Ba", 0.4492, 0.7044, 0.6602]]}, "definitions": "The barrier for holes is the channel's valence edge less the insulator's, and that for electrons is the insulator's conduction edge less the channel's. By our own rule, the glass's valence edge passes over one filled level for every 20 anions, which in oxides usually puts it 0.2 to 0.7 eV under the highest, and with nitrogen can put it further. Its conduction edge passes over up to as many empty levels that are spread over fewer than ten atoms.", "run_times": ["r²SCAN and HSE06 on the channel's crystal in our DFT code (8 atoms): 15 s on 16 vCPUs (AMD EPYC).", "melt, quench and vibrations of the glass with PET-MAD, 6 runs (88 atoms): 935 to 1,506 s each on 4 vCPUs (AMD EPYC).", "r²SCAN relaxation of the glass in our DFT code, 6 runs (88 atoms): 201 to 2,735 s each on 16 vCPUs (AMD EPYC, Intel Xeon).", "levels of the glass in our DFT code, once with HSE06 and twice with dielectric-dependent PBE0, 6 runs (88 atoms): 299 to 526 s each on 16 vCPUs (AMD EPYC, Intel Xeon).", "melt and quench of the insulator on the channel with PET-MAD, 10 runs (202 atoms): 414 to 1,475 s each on 16 vCPUs (AMD EPYC, Intel Xeon).", "r²SCAN relaxation of the stack in our DFT code, 10 runs (202 atoms): 231 to 744 s each on 16 vCPUs (AMD EPYC, Intel Xeon)."]}